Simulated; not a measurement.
{"formula": "GdYBr6", "space_group": "C2", "property": "Mössbauer parameters", "of": {"nucleus": "155Gd"}, "method": {"name": "r²SCAN+rVV10", "program": "dft", "known_error": "In our tests its isomer shifts missed 17 measured ones by 0.02 mm/s on average, of a range of 0.7."}, "notes": ["The parameters are for atoms at rest. Velocities are for the γ ray of 86.5 keV. The coupling is eQVzz, for the ground level's tabulated quadrupole moment Q of +1270 mb (Stone, IAEA, INDC(NDS)-0833, 2021).", "The isomer shift is against a source in SmPd₃, from the density at the nucleus by a straight line that is fitted to the measured shifts of 17 sites. Thirteen of those sites are in closely related silicides, and none is in an oxide. In our tests on three metals, Vzz was 0.4 to 1.6 times the measured one.", "Spin–orbit coupling is left out, which can move the gradients at and beside Gd. In our tests it moved some heavy elements' by next to nothing, and Bi's in Bi₂Se₃ by over half.", "The gradients are those of the magnetic state, whose order, uneven filling of the orbitals or slight distortion can give a site a gradient or an asymmetry that the structure's symmetry forbids.", "The remaining notes are on the crystal's structure and ground state.", "The gap of a halide in r²SCAN+rVV10 is typically 25 to 35% too narrow, by our tests.", "r²SCAN+rVV10 can choose the wrong magnetic order, or give one to a crystal that really has none."], "caution": "The crystal's structure or ground state is in some doubt; see the notes after the results.", "values": {"sites": {"Gd": {"isomer_shift_mm_per_s": 0.52, "quadrupole_coupling_mm_per_s": 0.89, "Vzz_1e21_V_per_m2": 2.02, "asymmetry": 0.28, "Vzz_axis": "at 55° to its shortest bond (to Br)"}}}, "structure": {"cell": {"a": 7.129, "b": 12.315, "c": 6.783, "beta": 110.45}, "sites": [["Gd", "2a", 0, 0, 0], ["Y", "2a", 0, 0.6672, 0], ["Br", "4c", 0.2413, 0.6605, 0.7522], ["Br", "4c", 0.2306, 0.832, 0.2548], ["Br", "4c", 0.2457, 0.0086, 0.7515]], "relaxed_in": "r²SCAN+rVV10", "starting_structure": "a calculated one from the Open Quantum Materials Database"}, "ground_state": {"method": "r²SCAN+rVV10", "program": "dft", "energy_above_hull_meV_per_atom": 14, "magnetic_order": "ferromagnetic", "kind_of_order_is_decided_in_this_method": false}, "notes_on_the_results": {"notes": ["No hyperfine field is given, since in our tests at Eu and Gd its contact part was 3 to 8 times the whole measured field.", "The remaining notes are on the crystal's structure and ground state.", "The magnetic order is undecided, since the lowest states are too close to rank with confidence.", "The gap depends on the order: in r²SCAN+rVV10 and on the same k-points, another state, with opposed spins and no net moment, has a gap that is 0.05 eV wider."]}, "run_times": {"this_property": ["r²SCAN+rVV10 single point with electric field gradients (8 atoms, 160 k-points, spin-polarised): 50 s on 16 vCPUs (Intel Xeon)."]}}